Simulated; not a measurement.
{"formula": "C12H12BrP", "space_group": "C2/m", "property": "relaxed structure and formation energy", "method": {"name": "r²SCAN+rVV10", "program": "dft", "known_error": "On molecular and organic crystals with hydrogen in our tests, none with a Hubbard U, it put 14 formation energies 0.1 eV per atom below their measured enthalpies, and made volumes 5% too small, on average. Its competing phases and elements may have used any of our builds. Put on one zero, their energies agreed within 0.13 meV per atom in nine of ten, but about one magnetic run in fifty ended in another state."}, "notes": ["The hull is built from a list of measured and predicted phases of these elements, in the same method. Most of those were relaxed by a learned potential and then loosely by DFT, which in a few left the potential's cell as it was.", "The formation energy leaves out zero-point energy, which matters with so much hydrogen.", "The cohesive energy is relative to free atoms, and not to free molecules.", "An organic compound can lie far above the hull and still keep, since its bonds change only over high barriers.", "The groups are judged by their atoms' distances, and leave out bonds to metals.", "A label such as C1 counts that element's sites, in the structure's order.", "Our list of phases has no other structure of this formula, so none was compared.", "In a crystal of molecules, the gap in r²SCAN+rVV10 was typically 35 to 45% narrower than by G₀W₀ in our tests."], "values": {"formation_energy_eV_per_atom": -0.026, "energy_above_hull_meV_per_atom": 174, "cohesive_energy_eV_per_atom": 4.86, "band_gap_eV": 3.18, "gap_is_direct": true, "least_direct_gap_eV": 3.18, "density_g_per_cm3": 1.57, "volume_Å3_per_atom": 10.87, "magnetic_order": "none", "covalent_groups_of_non_metals_per_formula_unit": {"C12H12P": 1}, "dimensions_of_bonding": 0, "is_polar": false, "nearest_neighbours_Å": {"C–H": 1.08, "C–C": 1.39, "H–P": 1.41, "H–Br": 2.5}, "neighbours": {"C1, C4, C5, C6, C7 and C8": "1 H at 1.08 to 1.09 Å and 2 C at 1.39 to 1.40 Å (C–C–C 119 to 121°)", "C2 and C3": "2 C at 1.40 Å (121° apart) and 1 P at 1.79 Å", "H1, H2, H3, H4, H5 and H7": "1 C at 1.08 to 1.09 Å", "H6": "1 P at 1.41 Å", "P": "2 H at 1.41 Å (116° apart) and 2 C at 1.79 Å (C–P–C 111°)", "Br": "2 H at 2.50 Å (178° apart)"}, "lowest_mixture_of_other_formulas": [{"formula": "C4H12PBr", "space_group": "P6_3mc", "share_of_atoms": 0.692, "formation_energy_eV_per_atom": -0.288}, {"formula": "C", "share_of_atoms": 0.308}], "energy_above_that_mixture_meV_per_atom": 174}, "structure": {"cell": {"a": 16.668, "b": 7.392, "c": 9.522, "beta": 105.47}, "sites": [["C", "4i", 0.0755, 0, 0.2674], ["C", "4i", 0.0766, 0, 0.6666], ["C", "4i", 0.2591, 0, 0.7875], ["C", "4i", 0.3913, 0, 0.036], ["C", "8j", 0.038, 0.1637, 0.2851], ["C", "8j", 0.0382, 0.1644, 0.6816], ["C", "8j", 0.1421, 0.3367, 0.0256], ["C", "8j", 0.2085, 0.3357, 0.15], ["H", "4i", 0.136, 0, 0.245], ["H", "4i", 0.4437, 0, 0.1322], ["H", "8j", 0.0693, 0.2903, 0.2771], ["H", "8j", 0.0673, 0.2909, 0.6639], ["H", "8j", 0.1159, 0.21, 0.9768], ["H", "8j", 0.1797, 0.1615, 0.5494], ["H", "8j", 0.2348, 0.2093, 0.2], ["P", "4i", 0.1752, 0, 0.6251], ["Br", "4i", 0.3228, 0, 0.4513]], "relaxed_in": "r²SCAN+rVV10", "before_relaxation": {"source": "a measured one from the Crystallography Open Database", "space_group": "C2/m", "cell": {"a": 16.778, "b": 7.409, "c": 9.847, "beta": 106.1}, "sites": [["C", "4i", 0.0712, 0, 0.2737], ["C", "4i", 0.0792, 0, 0.6659], ["C", "4i", 0.2611, 0, 0.7847], ["C", "4i", 0.3897, 0, 0.0292], ["C", "8j", 0.035, 0.1624, 0.2903], ["C", "8j", 0.0414, 0.1637, 0.6793], ["C", "8j", 0.1428, 0.3398, 0.0306], ["C", "8j", 0.2077, 0.3378, 0.1538], ["H", "4i", 0.1224, 0, 0.2503], ["H", "4i", 0.4349, 0, 0.1125], ["H", "8j", 0.0619, 0.2727, 0.281], ["H", "8j", 0.0672, 0.2746, 0.668], ["H", "8j", 0.1207, 0.2292, 0.9874], ["H", "8j", 0.1796, 0.13, 0.557], ["H", "8j", 0.2303, 0.2267, 0.1953], ["P", "4i", 0.1773, 0, 0.6261], ["Br", "4i", 0.3202, 0, 0.4479]]}}, "measured": ["Measured at 173 K: a = 16.778 Å, b = 7.409 Å, c = 9.847 Å and β = 106.10° (Dornhaus et al., Acta Crystallographica E, 2005; COD 2205125). The relaxed volume is 3.9% smaller. In the measured cell, the relaxed fractional coordinates put every atom but H within 0.11 Å of its measured place, and every H within 0.25 Å. A measured place of H is often rough, above all where it was found with X-rays, which hardly see H and put it too near the atom that it is bonded to."], "notes_on_the_results": {"notes": ["DFT reaches this structure both by itself and after a learned potential has taken the relaxation's first steps. No distortion of lower symmetry was looked for, except any that an order of spins or orbitals brings, so the crystal may be unstable against one.", "The strongest bonds, judged by their lengths, form separate C₁₂H₁₂P groups and single Br atoms, and the shortest contact between those is H–H at 2.38 Å. That joins two of one kind of part, and not parts of different kinds. Between atoms other than H it is P–Br at 3.31 Å.", "The formation energy is relative to graphite, H₂ molecules, black P (measured enthalpies usually start from red P or else from white P, which lies higher) and solid Br₂.", "No moments survive from a start with parallel spins.", "The band gap is direct, at Γ."]}, "run_times": {"relaxation_and_ground_state": ["The learned potential PET-MAD, first guess at the structure, which DFT may not use (52 atoms): 32 s on 4 vCPUs (AMD EPYC).", "r²SCAN+rVV10 single point, 2 runs (52 atoms, spin-polarised): 8 s (18 k-points) and 10 s (15 k-points) on 16 vCPUs (AMD EPYC).", "r²SCAN+rVV10 relaxation, 3 runs (52 atoms): from 14 s (15 k-points, 8 steps) to 21 s (15 k-points, 10 steps) on 16 vCPUs (AMD EPYC), summing to 50 s.", "r²SCAN+rVV10 single point with band energies, 2 runs (52 atoms, 3×3×3 k-mesh): 9 s (bands at 5 k-points) and 15 s (bands at 46 k-points) on 16 vCPUs (AMD EPYC).", "Together these used 27 vCPU-minutes."]}}